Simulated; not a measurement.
{"formula": "CoIrSi", "space_group": "Pnma", "property": "magnetic ground state among collinear orders", "method": {"name": "r²SCAN", "program": "dft", "known_error": "On metals of V to Ni other than oxides and halides in our tests, it told rightly whether a magnet has a net moment or is an antiferromagnet in 82 of 96, made strong magnets' net moments 14% too large on average, and gave moments to 13 of 22 that have no magnetic order. Its competing phases and elements may have used any of our builds. Put on one zero, their energies agreed within 0.13 meV per atom in nine of ten, but about one magnetic run in fifty ended in another state."}, "notes": ["The moments are spins alone, and a site's is that within a sphere whose radius is about 0.4 of its atom's shortest bond.", "The values with spin–orbit coupling rest on a further run, with no atom moved and the spins started along c. All the others leave it out.", "Moments that are too large can reverse the polarisation's sign, as they do in iron.", "r²SCAN puts the magnetic metals Cr, Fe and Co too low in energy beside many of their compounds, so one that has been made can seem unstable, most of all where that element is among its competing phases.", "In our tests r²SCAN made most magnetic metals' net moments too large, a few by over half. A weak moment can be several times too large, and even a large one may not be real."], "caution": "Some of these results are doubtful; see the notes after them.", "structure": {"cell": {"a": 5.058, "b": 3.897, "c": 7.431}, "sites": [["Co", "4c", 0.0308, 0.25, 0.2202], ["Ir", "4c", 0.1833, 0.25, 0.5614], ["Si", "4c", 0.1886, 0.25, 0.8916]], "relaxed_in": "r²SCAN", "starting_structure": "a calculated one from the Alexandria database"}, "values": {"magnetic_order": "ferromagnetic", "kind_of_order_is_decided_in_this_method": true, "net_moment_μB_per_formula_unit": 1.39, "magnetisation_T": 0.44, "site_moments_μB": {"Co": 1.45, "Ir": 0.1, "Si": -0.04}, "spin_polarisation_at_fermi_level_percent": -22, "with_spin_orbit": {"sizes_of_spin_moments_μB": {"Co": 1.44}, "net_spin_moment_μB_per_formula_unit": 1.37}, "without_it_on_the_same_k_points": {"sizes_of_spin_moments_μB": {"Co": 1.45}, "net_spin_moment_μB_per_formula_unit": 1.39}, "list_of_orders": [{"order": "parallel spins", "energy_meV_per_magnetic_atom": 0}, {"order": "spins opposed in none of the Co–Co pairs at 2.57 Å, 1/4 at 3.82 Å and half at 7.43 Å", "energy_meV_per_magnetic_atom": 7.9}, {"order": "spins opposed in none of the Co–Co pairs at 2.57 Å, half at 3.82 Å and none at 7.43 Å", "energy_meV_per_magnetic_atom": 24}, {"order": "spins opposed in none of the Co–Co pairs at 2.57 Å, half at 3.82 Å and all at 7.43 Å", "energy_meV_per_magnetic_atom": 31}, {"order": "spins opposed in all of the Co–Co pairs at 2.57 Å, none at 3.82 Å and half at 7.43 Å (1.2 μB on Co)", "energy_meV_per_magnetic_atom": 126}]}, "ground_state": {"method": "r²SCAN", "program": "dft", "energy_above_hull_meV_per_atom": 33}, "notes_on_the_results": {"notes": ["By their coarse meshes of k-points, the list's energies can be several meV off.", "The polarisation is averaged over about 0.1 eV, and is negative since it favours the minority spin.", "This is the lowest state found from 16 collinear starts. The list's distances and energies, per Co, are from rougher runs with fewer k-points, on the structure relaxed from parallel spins. With the two compared states relaxed and with the full k-points, the best other state lies 6.4 meV per Co higher. The list leaves out further states, from +43 up."]}}